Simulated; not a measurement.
{"formula": "Ni2In3", "space_group": "P-3m1", "property": "plasma frequency and Fermi velocity", "method": {"name": "r²SCAN", "program": "The DFT code and BoltzTraP2 26.3.1", "known_error": "In our tests on 28 metals, its plasma frequencies missed the measured ones by 13% in the median and were mostly too high, most of all in the magnets Fe and FeSn, at 1.7 and 2.6 times the measured."}, "notes": ["BoltzTraP2 interpolated the bands from 238 irreducible k-points. The sums over the Fermi surface are at 300 K, without spin–orbit coupling. The plasma frequency is Drude's, unscreened. All electrons are taken to have one mean free path λ, which isn't calculated. Correlations that make electrons heavier are left out."], "structure": {"cell": {"a": 4.384, "c": 5.286}, "sites": [["Ni", "2d", "1/3", "2/3", 0.1413], ["In", "1a", 0, 0, 0], ["In", "2d", "1/3", "2/3", 0.6466]], "relaxed_in": "r²SCAN", "starting_structure": "a measured one from the Crystallography Open Database"}, "values": {"plasma_frequency_eV": 5.15, "rms_fermi_velocity_1e5_m_per_s": 7.57, "resistivity_times_mean_free_path_1e-16_ohm_m2": 14.7, "lowest_plasma_frequency_eV": 4.28, "highest_plasma_frequency_eV": 5.54, "resistivity_times_mean_free_path_along_best_axis_1e-16_ohm_m2": 12.9, "resistivity_times_mean_free_path_along_worst_axis_1e-16_ohm_m2": 20.2}, "ground_state": {"method": "r²SCAN", "program": "dft", "energy_above_hull_meV_per_atom": 0, "magnetic_order": "none"}, "notes_on_the_results": {"notes": ["The plasma frequency is 5.54 eV in the ab plane and 4.28 along c, with a root mean square of 5.15.", "The resistivity times λ is 12.9 × 10⁻¹⁶ Ω m² in the ab plane and 20.2 along c, with a harmonic mean of 14.7."]}, "run_times": {"this_property": ["r²SCAN single point with band energies, 3 runs (5 atoms, 486 k-points): from 23 s (bands at 101 k-points) to 31 s (bands at 238 k-points) on 4 vCPUs (Intel Xeon), summing to 81 s.", "BoltzTraP2, band interpolation and Boltzmann transport, 2 runs (5 atoms, 4 bands): 10 s (238 irreducible k-points) and 12 s (101 irreducible k-points) on 4 vCPUs (AMD EPYC).", "Together these used 6.9 vCPU-minutes."]}}